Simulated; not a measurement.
{"step": "Al(dmap)* → Al* + dmap*", "covered_by": "dmap*, 5 in the cell, or 2.7 a nm²", "abbreviations": {"dmap": "1-dimethylamino-2-propoxide, C5H12NO"}, "face": "θ-CuAl₂(001)", "about": "Part of a network of reactions for the thermal atomic layer deposition of CuAl2 on itself. The slab was cut from the crystal at rev-vdW-DF2's lattice (a = 6.044, c = 4.870 Å), and is 7.1 Å thick, with its lowest 55% of atoms held and Al outermost. In rev-vdW-DF2 it had the lowest surface energy of 29 endings of 9 low-index faces that aren't polar, each in its smallest cell, at chemical potentials midway between those of the film's equilibria with its two neighbouring solids. In rev-vdW-DF2's tests of this slab with Cl, CO and an adatom, a finer k-mesh than the energies' moved an energy of adsorption by up to 0.07 eV (5.8%), a wider cell (where the site was the same) by 0.02 eV (1.8%), and more held layers by 0.10 eV (8.0%), where the percentages are of those energies' mean size. The film is taken to be this form of the crystal, though it may grow in another, or be amorphous.", "method": "Plane-wave PAW DFT in our DFT code. rev-vdW-DF2 made the structures and vibrations, from starts that learned potentials proposed, and r²SCAN+rVV10, optB88-vdW and RPBE are single points on those structures. optB88-vdW is close kin to rev-vdW-DF2, so their agreement shows little. RPBE has no dispersion, so it binds large fragments too weakly, to the slab and to each other. A star marks what is adsorbed. Energies are electronic, with no zero-point energy unless they say so. PET-MAD ran with D3 dispersion. The slab is Al80Cu30, with its lowest 60 atoms held, in a cell of 1.83 nm² by 27.5 Å, with a dipole correction. Its k-mesh is 2×2 shifted for structures and 3×3 for energies, which are extrapolated from a Gaussian smearing of 0.2 eV. Each energy had a search for lower electronic states. rev-vdW-DF2's also tested for a magnet, and the other methods have spin only where it found one. In a bond or a structure the slab's atoms are marked (s) and the layer's (l), and z is from the slab's highest atom under the layer alone. Atoms count as bonded within 1.22 times the sum of their covalent radii plus 0.1 Å, and hollows of different stacking aren't told apart. Wavenumbers are with the slab held still, so by the reduced mass the stretch of a bond to one of its atoms is too low, by up to about half where that atom is much the lighter. The layer is held still too, so the stretch of a heavy atom's bond to one of its light atoms can be several times too low. The layer's copies are spectators, and whatever the equation names is added to them. Every structure has that same count, which stay whole on the slab but are arranged anew, and its energy is taken against the layer alone, as its own search arranged it, which needn't be the lowest way. What is added can squeeze the spectators into the rest of a small cell, which can cost more than on a wide face at this coverage. Only a metal atom that is added, bare or in a complex, may bond to spectators, and not if one of its ligands is their like. Any other bond to one counts as another species, and so as another step. Whether such a layer would form, or last at a process's temperature, isn't tested here. Each reactant and product is at its lowest found, in a cell of its own with the whole layer.", "the_layer_alone_in_rev-vdW-DF2": {"copies_by_their_bonds": {"N to 1 Al; O to 2 Al": 2, "N to 1 Al; O to 1 Al": 1, "O to 2 Al": 1, "O to 1 Al": 1}, "it_rebuilds_the_face": "It moves atoms of the slab by up to about 0.8 Å."}, "search": "The learned potential PET-MAD began 32 scans, tried tops in 160 further arrangements of the spectators, and refined the lowest. DFT tried 3 of its lowest paths, and a lower one may exist. Moves between sites, of the spectators too, are taken to be faster than the step.", "known_errors": ["Against 15 barriers of small molecules on Ru, Rh, Ir and NiAl, derived from measurements (three are those of functionals that match molecular beams, one of them RPBE), the mean absolute error was 0.41 eV (46% of the mean size) in rev-vdW-DF2, 0.50 (55%) in r²SCAN+rVV10, 0.35 (39%) in optB88-vdW and 0.16 (18%) in RPBE. On average rev-vdW-DF2 put the 7 from the gas 0.56 eV (77%) too low, the 5 splittings on the surface 0.29 eV (31%) too low and the 3 recombinations 0.28 eV (22%) too high. In rev-vdW-DF2, 29 differences between them of over 0.2 eV (0.87 on average) were 58% off, and 86% had the right sign. So rev-vdW-DF2 missed our pass mark (0.2 eV and 25%, with differences under 50% off and 85% right in sign). RPBE met it. Trends between faces are barely tested. No measured case had a halogen, a precursor or a large ligand, or was on Mo or a silicide.", "In all 26 whole reactions that were checked against tabulated enthalpies (of metal halides, carbonyls and RuO₄), all four methods put the way from the gaseous precursor to the film too far uphill, by a mean 1.6 to 1.9 eV a molecule (47% to 57% of the mean size). Their spread doesn't show this error, and how it's shared among the steps is unknown.", "That check is of clean faces. Among spectators only two values were checked, water's binding among O on Ru and CO's barrier to burning among O on Rh (with 0.44 of a layer, against the measured 0.5), and the mean absolute error was 0.18 eV (20% of the mean size) in rev-vdW-DF2, 0.33 (37%) in r²SCAN+rVV10, 0.18 (21%) in optB88-vdW and 0.27 (30%) in RPBE. These are too few for a pass.", "A lower arrangement may exist. A fragment that is no step's reactant has seldom had such a start.", "Of 161 random states and tops on covered faces, a search twice as long from another seed found one lower by over 0.1 eV for 29 (18%), by 1.12 eV at most, and only a higher one for 25. It found one for 1 of the 2 that had none.", "In 14 random cases with no spin in the narrower cells, VASP's r²SCAN+rVV10 gave the saddles' heights over their two ends within 0.008 eV of this program's on average (1.0% of their mean size), and 0.04 eV at worst."], "outcome": "On the lowest proposed path DFT couldn't converge this step's saddle, so the barrier is only an estimate, which may be too high or too low. The top is no stationary point: DFT relaxed it with its reacting coordinates held where PET-MAD's path was highest, and with springs on any other bond within the adsorbate that was about to part. An earlier saddle, 0.05 eV lower in rev-vdW-DF2, changes how the reactants are bound, and this top is from a further search that began beyond it. ", "top_above_the_reactants_eV": {"clean": {"rev-vdW-DF2": 1.05, "r²SCAN+rVV10": 1.08, "optB88-vdW": 1.06, "RPBE": 1.12}}, "in_rev-vdW-DF2": {"apart": {"Al(dmap)*": "it lies clear of the slab", "dmap*": "O to 1 Al"}, "at_the_top": {"bonds_to_the_slab_Å": {"Al1–Cu(s)": [2.62], "Al1–Al(s)": [2.71, 2.72, 2.74, 2.74], "O8–Al(s)": [1.86, 1.95]}, "own_bonds_Å": {"C2–C6": 1.51, "C6–O8": 1.45, "C6–C9": 1.52, "C9–N12": 1.46, "N12–C13": 1.46, "N12–C17": 1.46}, "bader_charge_e": -0.85, "bader_charges_e": {"Al1": 0.18, "C2": -0.0, "C6": 0.46, "O8": -1.47, "C9": 0.32, "N12": -0.97, "C13": 0.31, "C17": 0.32}, "work_function_eV": {"the_layer_alone": 2.32, "with_it": 2.63}, "wavenumbers_cm-1": "74 91 115 119 131 157 191 201 209 221 228 233 271 284 325 389 415 432 480 505 548 818 840 913 921 1022 1031 1060 1075 1088 1134 1142 1187 1239 1274 1299 1320 1356 1374 1384 1400 1420 1429 1432 1435 1438 1449 1453 2776 2796 2815 2894 2938 2945 2949 2982 3022 3029 3030 3097", "to_the_nearest_spectators_Å": ["H7–H(l) 1.83", "H4–H(l) 2.22", "H14–H(l) 2.26"]}}, "notes": ["Al* is bonded to a spectator, which the reactant and the top weren't allowed to be. So the two sides aren't alike, and no energy or rate is taken from the products.", "Al(dmap)* is bound differently on the clean face (Al to 4 Al and 1 Cu; O to 1 Al), so the two faces' values are of unlike states.", "Some of the clean face's values are from a cell of another width.", "On the clean face, the reactants are still whole on both sides of the saddle, so it only changes how they're bound.", "The two faces' tops are bound in unlike ways, so their difference includes a change of path."], "doubts": ["Some of these results are doubtful; see the notes after them."], "notes_on_the_results": {"doubts": ["Al(dmap)*, with the layer, moves an atom of the slab by about 0.84 Å, so it doesn't simply lie on the face as that was cut.", "dmap*, with the layer, moves an atom of the slab by about 0.92 Å, so it doesn't simply lie on the face as that was cut."]}, "run_times": ["a search for a fragment's layers with the learned potential PET-MAD (300 atoms): 11,188 s on 16 vCPUs (AMD EPYC).", "anneals by molecular dynamics, and relaxations with a learned potential, and not DFT (205 atoms): 135 s on one shared H100.", "relaxations with a learned potential, and not DFT (205 atoms): 4 s on one shared H100.", "rev-vdW-DF2 relaxation of a slab in our DFT code, 5 runs (205 atoms): 210 to 1,222 s each on 16 vCPUs (AMD EPYC, Intel Xeon).", "rev-vdW-DF2 single point on a slab in our DFT code, with a search for lower electronic states, 2 runs (205 to 225 atoms): 170 to 262 s each on 32 vCPUs (AMD EPYC, Intel Xeon).", "a search for a fragment's poses with the learned potential PET-MAD (130 atoms): 1,249 s on 16 vCPUs (AMD EPYC).", "a search for a step's saddles with the learned potential PET-MAD, 3 runs (130 to 225 atoms): 3,755 to 10,336 s each on 16 vCPUs (AMD EPYC, Intel Xeon).", "a search for a fragment's poses among spectators with the learned potential PET-MAD (225 atoms): 1,222 s on 16 vCPUs (AMD EPYC).", "rev-vdW-DF2 search for a saddle and its ends in our DFT code, with the learned potential PET-MAD choosing the steps, 2 runs (225 atoms): 4,451 to 9,329 s each on 16 vCPUs (AMD EPYC, Intel Xeon).", "r²SCAN+rVV10 single point on a slab in our DFT code, with a search for lower electronic states, 2 runs (205 to 225 atoms): 155 to 580 s each on 32 vCPUs (AMD EPYC, Intel Xeon).", "optB88-vdW single point on a slab in our DFT code, with a search for lower electronic states, 2 runs (205 to 225 atoms): 68 to 83 s each on 32 vCPUs (AMD EPYC).", "RPBE single point on a slab in our DFT code, with a search for lower electronic states, 2 runs (205 to 225 atoms): 53 to 229 s each on 32 vCPUs (AMD EPYC, Intel Xeon).", "rev-vdW-DF2 single point on a slab in our DFT code, with a search for lower electronic states (205 atoms): 45 s on 16 vCPUs (AMD EPYC).", "rev-vdW-DF2 force constants of an adsorbate by finite differences in our DFT code, 4 runs (225 atoms): 1,193 to 3,010 s each on 16 vCPUs (Intel Xeon)."]}